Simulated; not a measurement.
{"formula": "Sr2MgRh2", "space_group": "P4/mbm", "property": "optical response and colour of a metal", "method": {"name": "r²SCAN", "program": "dft", "known_error": "In our tests on 21 metals, its reflectance near 633 nm missed the measured one by 4 percentage points in the median, but by 19 to 28 in copper, TiN and AuAl₂, and in an earlier test by 38 in VN."}, "notes": ["The spectrum is that of independent particles, without local fields or spin–orbit coupling. The free electrons' damping isn't calculated, but taken as 0.1 eV. The transitions between bands are smeared by 0.1 eV, and their lifetimes, which would smooth peaks and dips, are left out.", "A reflectance is a flat surface's at normal incidence, and the colour is that of its mirror reflection in daylight. They and ε are means over polarisations. The film is free-standing and has that mean ε, and the sunlight is AM1.5G. The sphere is far smaller than the wavelength, and a value for a range is a mean over photon energy. The dip is the lowest clear local minimum from 390 to 750 nm, and its place is only rough.", "The lowest plasmon is taken as the first energy at which ε₁ rises through zero with an ε₂ under 2, or under 5 if that zero is sharp. The strongest peak of energy loss can lie far higher."], "structure": {"cell": {"a": 7.219, "c": 4.611}, "sites": [["Sr", "4g", 0.1727, 0.6727, 0], ["Mg", "2b", 0, 0, 0.5], ["Rh", "4h", 0.3728, 0.8728, 0.5]], "relaxed_in": "r²SCAN", "starting_structure": "a calculated one from the Alexandria database"}, "values": {"unscreened_plasma_energy_of_free_electrons_eV": 2.33, "least_unscreened_plasma_energy_over_polarisations_eV": 1.9, "polarisation_of_plasmon_and_onset": "across c", "lowest_plasmon_eV": 7.12, "interband_onset_eV": null, "reflectance_percent": {"450 nm": 52, "550 nm": 49, "633 nm": 51, "650 nm": 51}, "permittivity_at_633_nm": {"ε1": -0.1, "ε2": 17}, "dip_in_reflectance": {"wavelength_nm": 510, "reflectance_percent": 48}, "interband_ε2": {"0.5 eV": 20, "0.75 eV": 19, "1 eV": 28, "1.25 eV": 29, "1.5 eV": 19, "2 eV": 16, "3 eV": 11, "5 eV": 3.6}, "plasmonic_quality_−ε1/ε2_at_633_nm": 0.01, "colour_CIELAB": {"L*": 76, "a*": 3, "b*": -1, "C*": 3}, "sunlight_absorbed_by_an_opaque_piece_percent": 48, "daylight_through_a_10_nm_film_percent": 30, "width_of_hyperbolic_range_eV": 0.0, "absorption_of_a_small_sphere_in_water_um2_per_um3": {"400 to 700 nm": 17, "700 to 1350 nm": 5.7}, "mean_interband_ε2_from_800_to_2500_nm": 23}, "ground_state": {"method": "r²SCAN", "program": "dft", "energy_above_hull_meV_per_atom": 91, "magnetic_order": "none"}, "notes_on_the_results": {"notes": ["The free electrons' plasma energy is 2.33 eV (2.5 across c and 1.9 along c). The plasmon is given for light polarised across c, where the crystal conducts best. That polarisation's ε₁ first rises through zero at 0.58 eV, but with an ε₂ of 21 that is too damped to count as a plasmon. The lowest zero that is sharp, or has little loss, is the plasmon at 7.12 eV. By axis, the lowest plasmons are: 7.12 eV (a zero at 0.58 eV is too damped) across c and none under 8 eV (a zero at 0.71 eV is too damped) along c.", "Up to 8 eV, the mean ε₂ of the transitions between bands has a local peak of 30 at 1.2 eV. For light polarised across c, the ε₂ of the transitions between bands is already over 1 at 0.3 eV, the lowest energy that is looked at, so no onset is given. A clear window, in which it stays under 1 just above the plasmon, is looked for only where the plasmon lies under 5 eV.", "At 633 nm, by axis, ε is −3.6 + 19i across c and 6.9 + 12i along c. Depending on the polarisation, it reflects 57% across c and 40% along c, a contrast of 17 points.", "The absorption of a small sphere of it in water has no strong, clear peak between 0.5 and 5 eV, but rises to 138 μm² per μm³ by 5 eV. The sphere's plasmon needs ε₁ near −3.5 and a small ε₂.", "From 1.27 eV to 2.80 eV, ε₁ is negative for one polarisation and positive for another, and that is the widest of several such stretches. But to count as hyperbolic it has to be larger in size than ε₂ in both, and no such range is 0.05 eV wide. Within that stretch it comes nearest at 2.24 eV, where ε is −3.5 + 15i across c and 6.5 + 13i along c.", "The remaining notes are on the crystal's structure and ground state.", "Another structure of this formula, one from Alexandria in space group Immm, lies 82 meV per atom below the crystal."]}, "run_times": {"this_property": ["r²SCAN single point with independent-particle optics (10 atoms, 250 k-points, 173 bands, k·p interpolation between the k-points): 3.2 min on 4 vCPUs (Intel Xeon)."]}}